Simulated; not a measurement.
{"formula": "YbRhAl", "space_group": "Pnma", "property": "Bader charges", "method": {"name": "r²SCAN, with Bader's analysis of the density", "program": "our DFT code", "known_error": "In our tests on over 100 crystals, our DFT code's and VASP's mean charges of an element differed by 0.01 e in the median, and by about 0.3 e at most, in perchlorates, where our DFT code's match a calculation with all the electrons."}, "notes": ["A Bader charge is not an oxidation state: in a salt it's usually smaller, and in an alloy it also counts how the atoms share the space.", "Our own script averages the atoms' charges, and gives any maximum of the density on a bond between two like atoms of a non-metal or metalloid to those atoms.", "Electrons between the atoms, as in an electride, count as an atom's unless the density has a maximum there.", "The values leave out spin–orbit coupling.", "The remaining notes are on the crystal's structure and ground state.", "r²SCAN binds trivalent Yb too weakly, by about 0.6 eV for each Yb atom beyond its usual error, and divalent YbCl₂ by 0.4, in our tests against measurement. It also puts Yb's filled 4f levels too high, which narrows the gap of a compound of divalent Yb or closes it."], "caution": "The crystal's structure or ground state is in some doubt; see the notes after the results.", "structure": {"cell": {"a": 6.941, "b": 4.089, "c": 7.892}, "sites": [["Yb", "4c", 0.0292, 0.25, 0.1765], ["Rh", "4c", 0.2771, 0.25, 0.8759], ["Al", "4c", 0.1384, 0.25, 0.5591]], "relaxed_in": "r²SCAN", "starting_structure": "a measured one from the Crystallography Open Database"}, "values": {"mean_charges_e": {"Yb": 1.33, "Rh": -2.64, "Al": 1.31}, "mean_basin_volumes_Å3": {"Yb": 15.8, "Rh": 29.8, "Al": 10.4}}, "ground_state": {"method": "r²SCAN", "program": "our DFT code", "energy_above_hull_meV_per_atom": 0, "magnetic_order": "none"}, "notes_on_the_results": {"notes": ["The remaining notes are on the crystal's structure and ground state.", "Learned potentials relaxed some other structures of this formula and put them higher, and DFT didn't calculate them, so one may still be lower.", "Spin–orbit coupling takes the ground state's density of states at the Fermi level from 0.87 to 1.61 per eV per atom. So large a change may come from a sharp peak, and is then unreliable."]}, "run_times": {"this_property": ["Our DFT code, r²SCAN single point with Bader charges (12 atoms, 400 k-points): 21 s on 16 vCPUs (AMD EPYC)."]}}